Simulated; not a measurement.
{"formula": "C6H8Mn3O10P2", "space_group": "P2_1/c", "property": "relaxed structure and formation energy", "method": {"name": "r²SCAN+rVV10", "program": "dft", "known_error": "On molecular and organic crystals with hydrogen in our tests, none with a Hubbard U, it put 14 formation energies 0.1 eV per atom below their measured enthalpies, and made volumes 5% too small, on average. Its competing phases and elements may have used any of our builds. Put on one zero, their energies agreed within 0.13 meV per atom in nine of ten, but about one magnetic run in fifty ended in another state."}, "notes": ["The hull is built from a list of measured and predicted phases of these elements, in the same method. Most of those were relaxed by a learned potential and then loosely by DFT, which in a few left the potential's cell as it was.", "In our tests the cohesive energies of 22 transition metals missed by 0.4 eV per atom on average, and a compound carries its elements' errors in proportion.", "The formation energy leaves out zero-point energy, which matters with so much hydrogen.", "An organic compound can lie far above the hull and still keep, since its bonds change only over high barriers.", "The groups are judged by their atoms' distances, and leave out bonds to metals.", "A label such as Mn1 counts that element's sites, in the structure's order.", "Our list of phases has no other structure of this formula, so none was compared.", "Without a U, the gap in r²SCAN+rVV10 of a compound with moments on an open d shell can be several times too narrow.", "r²SCAN+rVV10 can choose the wrong magnetic order, or give one to a crystal that really has none."], "caution": "Some of these results are doubtful; see the notes after them.", "values": {"formation_energy_eV_per_atom": -1.199, "energy_above_hull_meV_per_atom": 125, "cohesive_energy_eV_per_atom": 5.02, "band_gap_eV": 2.72, "gap_is_direct": false, "least_direct_gap_eV": 2.83, "density_g_per_cm3": 2.31, "volume_Å3_per_atom": 11.57, "magnetic_order": "ferrimagnetic", "kind_of_order_is_decided_in_this_method": false, "net_moment_μB_per_formula_unit": 5.0, "covalent_groups_of_non_metals_per_formula_unit": {"C3H4O5P": 2}, "dimensions_of_bonding": 3, "is_polar": false, "nearest_neighbours_Å": {"H–C": 1.09, "C–O": 1.25, "P–O": 1.53, "Mn–O": 2.01}, "neighbours": {"Mn1": "6 O (2 at 2.14, 2 at 2.15 and 2 at 2.16 Å) [MnO₆ octahedron, angles 86 to 94°]", "Mn2": "5 O at 2.01 to 2.23 Å [distorted MnO₅ square pyramid]", "H1, H2, H3 and H4": "1 C at 1.09 to 1.10 Å", "C1": "2 H at 1.09 Å (106° apart), 1 C at 1.52 Å and 1 P at 1.79 Å (C–C–P 112°)", "C2": "2 O at 1.25 and 1.27 Å (125° apart) and 1 C at 1.52 Å", "C3": "2 H at 1.09 and 1.10 Å (105° apart) and 2 C at 1.52 Å (C–C–C 115°)", "P": "3 O (1 at 1.53, 1 at 1.54 and 1 at 1.55 Å) and 1 C at 1.79 Å", "O1, O2 and O3": "1 P at 1.53 to 1.55 Å and 2 Mn at 2.11 to 2.23 Å", "O4 and O5": "1 C at 1.25 to 1.27 Å and 1 Mn at 2.01 to 2.14 Å (C–O–Mn 127 to 144°)"}, "shortest_distances_of_other_pairs_Å": {"Mn–Mn": 3.27}, "lowest_mixture_of_other_formulas": [{"formula": "Mn3(PO4)2·4H2O", "space_group": "P2_1/c", "share_of_atoms": 0.369, "formation_energy_eV_per_atom": -1.744, "structure_is_by_analogy": true}, {"formula": "Mn6(PO4)4·H2O", "space_group": "Cc", "share_of_atoms": 0.286, "formation_energy_eV_per_atom": -2.221, "structure_is_from": "the Materials Project"}, {"formula": "CH4", "space_group": "I-43m", "share_of_atoms": 0.172, "formation_energy_eV_per_atom": -0.258, "structure_is_from": "the Materials Project"}, {"formula": "C", "share_of_atoms": 0.172}], "energy_above_that_mixture_meV_per_atom": 125}, "measured": ["Measured at an unlisted temperature: a = 8.207 Å, b = 9.340 Å, c = 9.188 Å and β = 104.91° (Stock et al., Journal of the Chemical Society, Dalton Transactions, 2000; COD 7010134). The relaxed volume is 1.4% smaller. In the measured cell, the relaxed fractional coordinates put every atom but H within 0.09 Å of its measured place, and every H within 0.18 Å. A measured place of H is often rough, above all where it was found with X-rays, which hardly see H and put it too near the atom that it is bonded to.", "Measured: volume 11.73 Å³/atom (293 K, diffraction)."], "structure": {"cell": {"a": 8.133, "b": 9.31, "c": 9.141, "beta": 104.23}, "sites": [["Mn", "2a", 0, 0, 0], ["Mn", "4e", 0.0732, 0.1345, 0.6126], ["H", "4e", 0.3623, 0.7129, 0.6476], ["H", "4e", 0.3675, 0.6523, 0.8298], ["H", "4e", 0.421, 0.5903, 0.4274], ["H", "4e", 0.4356, 0.5352, 0.2493], ["C", "4e", 0.3412, 0.7464, 0.7561], ["C", "4e", 0.3577, 0.1612, 0.1327], ["C", "4e", 0.4541, 0.6282, 0.3247], ["P", "4e", 0.1207, 0.7132, 0.2301], ["O", "4e", 0.0128, 0.6512, 0.6813], ["O", "4e", 0.0719, 0.5924, 0.1113], ["O", "4e", 0.0879, 0.6724, 0.3829], ["O", "4e", 0.26, 0.0575, 0.0909], ["O", "4e", 0.3113, 0.2089, 0.6412]], "relaxed_in": "r²SCAN+rVV10", "before_relaxation": {"source": "a measured one from the Crystallography Open Database", "space_group": "P2_1/c", "cell": {"a": 8.207, "b": 9.34, "c": 9.188, "beta": 104.91}, "sites": [["Mn", "2a", 0, 0, 0], ["Mn", "4e", 0.0712, 0.1346, 0.6144], ["H", "4e", 0.3647, 0.7199, 0.6636], ["H", "4e", 0.3722, 0.6647, 0.8264], ["H", "4e", 0.4257, 0.5995, 0.4142], ["H", "4e", 0.4339, 0.5538, 0.2523], ["C", "4e", 0.3442, 0.7464, 0.7594], ["C", "4e", 0.3564, 0.1673, 0.1358], ["C", "4e", 0.4552, 0.6322, 0.3241], ["P", "4e", 0.1233, 0.7114, 0.2313], ["O", "4e", 0.0158, 0.6511, 0.6824], ["O", "4e", 0.0734, 0.5938, 0.112], ["O", "4e", 0.0887, 0.6701, 0.3815], ["O", "4e", 0.2556, 0.0654, 0.0919], ["O", "4e", 0.3127, 0.2039, 0.6462]]}}, "notes_on_the_results": {"notes": ["DFT reaches this structure both by itself and after a learned potential has taken the relaxation's first steps. No distortion of lower symmetry was looked for, except any that an order of spins or orbitals brings, so the crystal may be unstable against one.", "Through its 6 O, Mn1 shares corners with 4 Mn (Mn–O–Mn 109 to 131°) and 4 P. Through its 5 O, Mn2 shares edges with 1 Mn and 1 P, and corners with 2 Mn (Mn–O–Mn 109 to 131°) and 2 P. Through its 3 O, P shares an edge with 1 Mn, and corners with 4 Mn. That count leaves out C.", "The formation energy is relative to antiferromagnetic δ-Mn (lower in r²SCAN+rVV10 than its usual form), H₂ molecules, graphite, black P (measured enthalpies usually start from red P or else from white P, which lies higher) and O₂ molecules.", "The relaxed crystal is itself among the listed phases, and the Materials Project or the COD lists a sample in its space group.", "The magnetic order is undecided, since the lowest states are too close to rank with confidence.", "The gap depends on the order: in r²SCAN+rVV10 and on the same k-points, another state, with opposed spins and no net moment, has a gap that is 0.10 eV wider.", "The band gap runs from the top of the valence bands at the zone-boundary point k = (0.5, 0, 0) in the minority spin to the bottom of the conduction bands at Γ in the other. The least direct gap within one spin lies at Γ. Here k is in the reciprocal axes of the conventional cell."]}, "run_times": {"relaxation_and_ground_state": ["The learned potential PET-OMat, first guess at the structure, which DFT may not use (58 atoms): 18 s on 4 vCPUs (Intel Xeon).", "r²SCAN+rVV10 single point, 26 runs (spin-polarised): from 13 s (58 atoms, 16 k-points, light settings) to 77 s (116 atoms, 36 k-points) on 16 vCPUs (AMD EPYC), summing to 11 min.", "r²SCAN+rVV10 relaxation, 2 runs (58 atoms, spin-polarised, 8 steps): 35 s (12 k-points) and 36 s (16 k-points) on 16 vCPUs (AMD EPYC).", "r²SCAN+rVV10 single point with band energies, 2 runs (58 atoms, 72 k-points, spin-polarised): 68 s (bands at 33 k-points) and 83 s (bands at 68 k-points) on 16 vCPUs (AMD EPYC).", "Together these used 3.9 vCPU-hours."]}}